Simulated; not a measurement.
{"formula": "La4AlGe", "space_group": "F-43m", "property": "orbital make-up of the electronic states", "method": {"name": "r²SCAN, with Löwdin's projections of the states", "program": "our DFT code", "known_error": "In our tests on 61 crystals, our DFT code and VASP agreed within 0.05 eV on a centre and 1 point on a share nine times in ten, but another choice of orbitals often changes a share by 10 to 60% of itself, and typically moves a centre by 0.1 eV, or by 0.3 for an early metal's d and 0.7 for a metal's p."}, "notes": ["Our DFT code projects the states on free atoms' orbitals, made orthogonal by Löwdin's method, and our own script averages over energy, so counts and shares are approximate.", "A shell's centre is the mean energy of the middle 80% of its filled states, over all its element's atoms, and its marks are the means around their 10% and 90% points. Its count includes its share of the bonds, so a formally empty shell has one too.", "Energies are from the Fermi level, and states are counted down to −12 eV, or −17 for La 5d, Al 3p, Ge 4s and Ge 4p. A shell may have gaps between its marks, so its centre is a mean and needn't be a level. Weight in a distant band can pull a mark far out, and the centre too.", "Densities of states are of both spins, and are converged to about 5%, except beside narrow peaks and in dips. Those at the Fermi level are averaged over about 0.1 eV, so beside a steep edge they take in its tail.", "The rest of the states lies in shells that aren't named, such as most elements' outer s, or in no orbital, as between the atoms. Most metals' empty p shells aren't projected on, so their neighbours' counts and shares take in part of that weight.", "The d shell of La is wide enough to take in part of the neighbours' states, so its weight in the filled states and at the Fermi level can be too high.", "The f shell of La is empty in the free atom, so its count is mixed in from other states, and its weight in the filled states and at the Fermi level depends much on the projection."], "caution": "The crystal's structure or ground state is in some doubt; see the notes after the results.", "values": {"filled_shells": {"La 5d": {"electrons_per_atom": 2.1, "centre_eV": -1.3, "lower_mark_eV": -4.0, "upper_mark_eV": -0.3}, "La 4f": {"electrons_per_atom": 0.1, "centre_eV": -1.01, "lower_mark_eV": -2.9, "upper_mark_eV": -0.2}, "Al 3p": {"electrons_per_atom": 2.1, "centre_eV": -1.63, "lower_mark_eV": -4.5, "upper_mark_eV": -0.4}, "Ge 4s": {"electrons_per_atom": 1.3, "centre_eV": -7.94, "lower_mark_eV": -8.3, "upper_mark_eV": -7.2}, "Ge 4p": {"electrons_per_atom": 2.9, "centre_eV": -1.84, "lower_mark_eV": -2.7, "upper_mark_eV": -0.7}}, "states_at_the_fermi_level_per_eV_per_atom": 0.91, "mean_states_per_eV_per_atom_in_ranges_from_the_fermi_level": {"−1.5 to 0 eV": 0.9, "−0.3 to 0 eV": 0.81, "0 to 0.3 eV": 0.96, "0 to 1.5 eV": 1.44}, "shares_at_the_fermi_level_percent": {"La 5d": 73, "Al 3p": 8, "La 4f": 7, "Ge 4p": 4, "the rest": 8}, "states_at_the_fermi_level_per_eV_per_atom_of_its_element": {"La 5d": 0.99, "La 4f": 0.092, "Al 3p": 0.42, "Ge 4s": 0.016, "Ge 4p": 0.22}}, "structure": {"cell": {"a": 14.482}, "sites": [["La", "16e", 0.1088, 0.1088, 0.1088], ["La", "24f", 0.314, 0, 0], ["La", "24g", 0.5524, 0.25, 0.25], ["Al", "16e", 0.3247, 0.3247, 0.3247], ["Ge", "16e", 0.8935, 0.8935, 0.8935]], "relaxed_in": "r²SCAN", "starting_structure": "a calculated one from the Alexandria database"}, "ground_state": {"method": "r²SCAN", "program": "our DFT code", "energy_above_hull_meV_per_atom": 100, "magnetic_order": "ferromagnetic", "kind_of_order_is_decided_in_this_method": false}, "notes_on_the_results": {"notes": ["Within 1.5 eV of the Fermi level the density of states, per eV and atom and averaged over about 0.1 eV, is highest (2.32) at the upper end of that range. Within 1.5 eV of the Fermi level it is lowest (0.60) at −1.20 eV.", "The remaining notes are on the crystal's structure and ground state.", "The magnetic order is undecided, since the lowest states are too close to rank with confidence. DFT often gives a metal weak moments that the real one lacks, so this one's may not be real."]}, "run_times": {"this_property": ["Our DFT code, r²SCAN single point with density of states (24 atoms, 5×5×5 k-mesh, 8×8×8 k-mesh for the density of states, spin-polarised): 4.8 min on 16 vCPUs (Intel Xeon)."]}}